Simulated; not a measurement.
{"formula": "Zn2GeSiN4", "space_group": "P2_1", "property": "effective masses", "method": {"name": "r²SCAN without spin–orbit coupling or phonons, as the bare bands' conductivity masses, averaged over each edge's carriers at 300 K", "program": "The DFT code and BoltzTraP2 26.3.1", "known_error": "In our tests against HSE06 with spin–orbit coupling, r²SCAN's mean masses were 8% off for the electrons of 12 semiconductors and 13% off for the holes of nine, which were mostly too light."}, "notes": ["A carrier's mass is the harmonic mean over directions.", "The distance to the next band is the least at one k-point, among the states within 0.1 eV of the edge.", "The remaining notes are on the crystal's structure and ground state.", "The gap in r²SCAN is typically 20 to 30% too narrow, by our tests."], "structure": {"cell": {"a": 5.343, "b": 5.098, "c": 6.342, "beta": 90.25}, "sites": [["Zn", "2a", 0.0787, 0, 0.3721], ["Zn", "2a", 0.4106, 0.5009, 0.8788], ["Ge", "2a", 0.4245, 0.503, 0.3704], ["Si", "2a", 0.0742, -0.0011, 0.8786], ["N", "2a", 0.0573, 0.3423, 0.9035], ["N", "2a", 0.091, 0.4007, 0.3482], ["N", "2a", 0.3864, 0.8991, 0.8603], ["N", "2a", 0.4361, 0.8653, 0.3879]], "relaxed_in": "r²SCAN", "starting_structure": "a calculated one from the Materials Project"}, "values": {"electron_mass_mₑ": 0.28, "electron_masses_by_direction_mₑ": {"along b": 0.27, "at 20° from the normal to the ab plane": 0.28, "at 20° from a": 0.28}, "electron_density_of_states_mass_mₑ": 0.27, "effective_density_of_conduction_states_at_300_K_per_cm3": 3.6e+18, "conduction_bottom_at": "Γ", "distance_to_the_next_conduction_band_eV": 2.31, "hole_mass_mₑ": 1.8, "hole_masses_by_direction_mₑ": {"at 26° from the normal to the bc plane": 1.1, "along b": 2.3, "at 26° from c": 3.6}, "hole_density_of_states_mass_mₑ": 3.4, "effective_density_of_valence_states_at_300_K_per_cm3": 1.6e+20, "valence_top_at": "Γ", "distance_to_the_next_valence_band_eV": 0.0}, "ground_state": {"method": "r²SCAN", "program": "dft", "energy_above_hull_meV_per_atom": 6, "magnetic_order": "none"}, "run_times": {"this_property": ["r²SCAN single point with band energies, 5 runs (16 atoms, 54 k-points): from 7 s (bands at 91 k-points) to 21 s (bands at 320 k-points) on 16 vCPUs (AMD EPYC), summing to 65 s.", "BoltzTraP2, band interpolation and Boltzmann transport (16 atoms, 6 bands, 610 irreducible k-points): 7 s on 4 vCPUs (Intel Xeon).", "Together these used 18 vCPU-minutes."]}}